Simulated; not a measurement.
{"formula": "MgSb2Te4", "space_group": "C2/m", "property": "refractive index and optical absorption", "method": {"name": "r²SCAN+rVV10 by independent particles, moved to HSE06's gap, without excitons, local fields, phonons or spin–orbit coupling", "program": "dft", "known_error": "In our tests on 54 crystals with direct gaps over 1.2 eV, it missed the refractive index measured below the gap by 3% on average, while Abbe numbers were about a quarter too high, and absorption near the edge was often only half the measured."}, "notes": ["If p, d or f levels of Sb and Te form a band edge, spin–orbit coupling mixes them, which can shrink the spread between polarisations.", "Coordinates of k are in the reciprocal axes of the conventional cell.", "The remaining notes are on the crystal's structure and ground state.", "Without spin–orbit coupling, a narrow gap in r²SCAN+rVV10 of a compound of Sb, Te, Hg or Tl can be too wide as well as too narrow.", "With spin–orbit coupling a gap in r²SCAN+rVV10 is usually too narrow, so it needn't be nearer the real one than the gap without."], "caution": "Some of these results are doubtful; see the notes after them.", "values": {"refractive_index_at_long_wavelengths": 4.49, "electronic_permittivity": 20.2, "refractive_index_at_589_nm": 5.35, "refractive_index_at_589_nm_by_polarisation": {"along c": 4.91, "along b": 5.37, "perpendicular to the bc plane": 6.03}, "birefringence_at_long_wavelengths": 0.342, "birefringence_at_589_nm": 1.123, "abbe_number": null, "onset_of_direct_absorption_at_1_per_μm_eV": 1.12, "onset_above_band_gap_eV": 0.2, "onset_of_direct_absorption_at_10_per_μm_eV": 1.44, "direct_absorption_at_589_nm_per_μm": 45, "efficiency_of_an_ideal_solar_cell_0.5_μm_thick_by_direct_absorption_percent": 25.4}, "structure": {"cell": {"a": 15.668, "b": 4.266, "c": 7.464, "beta": 116.71}, "sites": [["Mg", "2a", 0, 0, 0], ["Sb", "4i", 0.2587, 0, 0.2743], ["Te", "4i", 0.1182, 0, 0.4542], ["Te", "4i", 0.3806, 0, 0.0387]], "relaxed_in": "r²SCAN+rVV10", "starting_structure": "a calculated one from the Alexandria database"}, "ground_state": {"method": "r²SCAN+rVV10", "program": "dft", "energy_above_hull_meV_per_atom": 52, "magnetic_order": "none"}, "notes_on_the_results": {"notes": ["Every transition is moved up by 0.17 eV, which makes the least direct gap 1.04 eV, as in HSE06. The band gap in HSE06 is 0.92 eV, and without phonons nothing is absorbed between the two.", "The transition across r²SCAN+rVV10's least direct gap, at a point near k = (0.06, 0, −0.38), is allowed: its Kane energy 2|p|²/m is 2.02 eV, as a mean over polarisations.", "Some polarisation reaches 1 per μm at 1.06 eV, and at 1.16 eV all of them do, a spread of 0.10 eV. The first polarisation lies nearly perpendicular to the ab plane and the last along b, 90° apart.", "Up to 8 eV, the mean ε₂, smoothed by 0.1 eV, has peaks of 40 at 2.7 eV and 5.4 at 7.4 eV.", "Light of 589 nm lies above the direct gap, so the index there is the real part of a complex one, which we haven't tested and which can change fast with the wavelength. The mean index doesn't rise from 656 nm to 486, where it is 5.56 and 5.49, so it has no Abbe number.", "Sunlight (AM1.5G) offers 52.1 mA/cm² above the band gap of 0.92 eV, of which a film 500 nm thick on a mirror, with no reflection at its front, absorbs 43.9 by direct transitions. With only the radiative loss of a perfect absorber with that gap, a film's efficiency would be 25.4%.", "Spin–orbit coupling, which is left out, narrows the least direct gap by 0.24 eV, and may move the onsets by as much.", "The onsets share the error of HSE06's gap. In our tests on 27 semiconductors to which it gave under 1 eV, HSE06 missed the measured gap by 0.2 eV on average.", "The remaining notes are on the crystal's structure and ground state.", "Another structure of this formula, one from Alexandria in space group R-3m, lies 38 meV per atom below the crystal."]}, "run_times": {"this_property": ["HSE06 single point with band energies (7 atoms, 80 k-points, bands at 8 k-points): 22 s on 16 vCPUs (AMD EPYC).", "r²SCAN+rVV10 single point with independent-particle optics (7 atoms, 144 k-points, 92 bands, k·p interpolation between the k-points): 48 s on 4 vCPUs (AMD EPYC).", "r²SCAN+rVV10 single point with independent-particle optics (7 atoms, 144 k-points, 1 k-point for the optics, 12 empty bands): 29 s on 4 vCPUs (AMD EPYC).", "Together these used 11 vCPU-minutes."]}}